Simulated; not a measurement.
{"formula": "Ca3RhCu3", "space_group": "C2/m", "property": "Bader charges", "method": {"name": "r²SCAN, with Bader's analysis of the density", "program": "our DFT code", "known_error": "In our tests on over 100 crystals, our DFT code's and VASP's mean charges of an element differed by 0.01 e in the median, and by about 0.3 e at most, in perchlorates, where our DFT code's match a calculation with all the electrons."}, "notes": ["Sites are numbered by element in the order of the structure's list, and are given only where an element's atoms differ by 0.05 e or more.", "A Bader charge is not an oxidation state: in a salt it's usually smaller, and in an alloy it also counts how the atoms share the space.", "Our own script averages the atoms' charges, and gives any maximum of the density on a bond between two like atoms of a non-metal or metalloid to those atoms.", "Electrons between the atoms, as in an electride, count as an atom's unless the density has a maximum there."], "values": {"mean_charges_e": {"Ca": 1.32, "Rh": -1.22, "Cu": -0.92}, "charges_of_unlike_sites_e": {"Cu1": -0.43, "Cu2": -1.22, "Cu3": -1.1}, "mean_basin_volumes_Å3": {"Ca": 15.2, "Rh": 26.4, "Cu": 25.7}}, "structure": {"cell": {"a": 10.287, "b": 4.252, "c": 14.503, "beta": 110.19}, "sites": [["Ca", "4i", 0.044, 0, 0.3915], ["Ca", "4i", 0.1056, 0, 0.9207], ["Ca", "4i", 0.2614, 0, 0.242], ["Rh", "4i", 0.2546, 0, 0.6089], ["Cu", "4i", 0.3667, 0, 0.4622], ["Cu", "4i", 0.4056, 0, 0.923], ["Cu", "4i", 0.4435, 0, 0.768]], "relaxed_in": "r²SCAN", "starting_structure": "a calculated one from the Alexandria database"}, "ground_state": {"method": "r²SCAN", "program": "our DFT code", "energy_above_hull_meV_per_atom": 72, "magnetic_order": "none"}, "run_times": {"this_property": ["Our DFT code, r²SCAN single point with Bader charges (14 atoms, 288 k-points): 38 s on 16 vCPUs (Intel Xeon)."]}}